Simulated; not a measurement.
{"formula": "CuGa3As2Te2", "space_group": "P-4m2", "property": "shifts of the vibrations at Γ with pressure", "method": {"name": "harmonic modes at Γ, from force constants by displacements in r²SCAN+rVV10, in cells with 2% less and more volume, with the shape and atoms relaxed", "program": "The DFT code, with our own scripts for the modes and their slopes", "known_error": "In our tests on 14 insulators without moments, half of 62 measured slopes, all under 10 cm⁻¹ per GPa, were met within 0.4, and nine in ten within 1.1."}, "notes": ["A Grüneisen parameter is −d ln ν/d ln V, and a slope is that times the frequency over the bulk modulus, both at zero pressure and 0 K.", "In our tests, two codes' Grüneisen parameters differed by up to 0.15 for lines above 170 cm⁻¹, and mostly by up to 0.4 for those from 90 to 150, and none under 90 was compared. For a line near 90 cm⁻¹ that pressure softens fast, they were −5.9 and −4.4.", "Polar modes are taken at their transverse frequencies.", "The values leave out spin–orbit coupling.", "The remaining notes are on the crystal's structure and ground state.", "r²SCAN+rVV10 puts Cu's and Ag's filled d levels too high, so such a compound's gap is typically 0.6 to 1.1 eV too narrow, and can close.", "With spin–orbit coupling a gap in r²SCAN+rVV10 is usually too narrow, so it needn't be nearer the real one than the gap without."], "values": {"highest_mode_slope_cm-1_per_GPa": 4.3, "highest_mode_gruneisen_parameter": 1.07, "least_gruneisen_parameter_of_modes_from_50_cm-1": -1.1, "modes": [{"frequency_cm-1": 50, "symmetry": "E", "allowed_in": "Raman and infrared", "gruneisen_parameter": -1.1, "slope_cm-1_per_GPa": -0.8, "kinetic_energy_and_motion": "Te 47%, Cu 29%"}, {"frequency_cm-1": 60, "symmetry": "E", "allowed_in": "Raman and infrared", "gruneisen_parameter": -0.3, "slope_cm-1_per_GPa": -0.2, "kinetic_energy_and_motion": "Ga 47%, Te 31%, As 22%"}, {"frequency_cm-1": 75, "symmetry": "E", "allowed_in": "Raman and infrared", "gruneisen_parameter": -0.7, "slope_cm-1_per_GPa": -0.8, "kinetic_energy_and_motion": "Ga 55%, As 37%"}, {"frequency_cm-1": 106, "symmetry": "A1", "allowed_in": "Raman", "gruneisen_parameter": 1.6, "slope_cm-1_per_GPa": 2.5, "kinetic_energy_and_motion": "Te 58%, Ga 29%"}, {"frequency_cm-1": 116, "symmetry": "B2", "allowed_in": "Raman and infrared", "gruneisen_parameter": 1.3, "slope_cm-1_per_GPa": 2.4, "kinetic_energy_and_motion": "As 29%, Cu 24%, Te 24%"}, {"frequency_cm-1": 174, "symmetry": "B2", "allowed_in": "Raman and infrared", "gruneisen_parameter": 2.09, "slope_cm-1_per_GPa": 5.5, "kinetic_energy_and_motion": "Cu 66%, Te 26%; stretches Cu–Te"}, {"frequency_cm-1": 188, "symmetry": "E", "allowed_in": "Raman and infrared", "gruneisen_parameter": 2.24, "slope_cm-1_per_GPa": 6.4, "kinetic_energy_and_motion": "Cu 61%, Te 39%; stretches Cu–Te"}, {"frequency_cm-1": 188, "symmetry": "A1", "allowed_in": "Raman", "gruneisen_parameter": 1.29, "slope_cm-1_per_GPa": 3.7, "kinetic_energy_and_motion": "As 53%, Te 35%"}, {"frequency_cm-1": 200, "symmetry": "E", "allowed_in": "Raman and infrared", "gruneisen_parameter": 1.59, "slope_cm-1_per_GPa": 4.8, "kinetic_energy_and_motion": "Ga 62%, Te 38%"}, {"frequency_cm-1": 235, "symmetry": "B2", "allowed_in": "Raman and infrared", "gruneisen_parameter": 1.11, "slope_cm-1_per_GPa": 4.0, "kinetic_energy_and_motion": "Ga 87%"}, {"frequency_cm-1": 244, "symmetry": "E", "allowed_in": "Raman and infrared", "gruneisen_parameter": 1.63, "slope_cm-1_per_GPa": 6.0, "kinetic_energy_and_motion": "As 57%, Ga 43%; stretches Ga–As"}, {"frequency_cm-1": 252, "symmetry": "E", "allowed_in": "Raman and infrared", "gruneisen_parameter": 1.38, "slope_cm-1_per_GPa": 5.3, "kinetic_energy_and_motion": "As 52%, Ga 48%; stretches Ga–As"}, {"frequency_cm-1": 260, "symmetry": "A1", "allowed_in": "Raman", "gruneisen_parameter": 1.07, "slope_cm-1_per_GPa": 4.2, "kinetic_energy_and_motion": "Ga 59%, As 34%; stretches Ga–As"}, {"frequency_cm-1": 261, "symmetry": "B2", "allowed_in": "Raman and infrared", "gruneisen_parameter": 1.07, "slope_cm-1_per_GPa": 4.3, "kinetic_energy_and_motion": "Ga 53%, As 47%; stretches Ga–As"}], "bulk_modulus_GPa": 66, "percent_change_of_axes_for_1_percent_of_volume": {"a": 0.34, "c": 0.32}}, "structure": {"cell": {"a": 4.098, "c": 11.733}, "sites": [["Cu", "1a", 0, 0, 0], ["Ga", "1d", 0, 0, 0.5], ["Ga", "2f", 0.5, 0.5, 0.2653], ["As", "2g", 0, 0.5, 0.3822], ["Te", "2g", 0, 0.5, 0.8742]], "relaxed_in": "r²SCAN+rVV10", "starting_structure": "a calculated one, made by putting other elements into a structure from the Materials Project or the Crystallography Open Database and relaxing it with the learned potential PET-OMat"}, "ground_state": {"method": "r²SCAN+rVV10", "program": "dft", "energy_above_hull_meV_per_atom": 16, "magnetic_order": "none"}, "notes_on_the_results": {"notes": ["A separate calculation of its harmonic spectrum, by frozen waves, found no imaginary mode at its own wavevectors."]}, "run_times": {"this_property": ["r²SCAN+rVV10 relaxation in a fixed cell, 5 runs (8 atoms, 196 k-points): from 9 s (1 step) to 17 s (4 steps) on 16 vCPUs (AMD EPYC), summing to 64 s.", "r²SCAN+rVV10 finite-difference Γ-point phonons with their ground state (8 atoms, 196 k-points): 79 s on 16 vCPUs (AMD EPYC).", "r²SCAN+rVV10 finite-difference Γ-point phonons with their ground state, 3 runs (8 atoms, 768 k-points): 3.4 to 5.0 min each on 16 vCPUs (AMD EPYC), summing to 13 min.", "Together these used 4.0 vCPU-hours."]}}